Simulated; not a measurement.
{"formula": "Rb5SiO4(OH)", "space_group": "C2/m", "property": "lattice thermal conductivity", "of": {"temperature_K": 300}, "method": {"name": "the phonons' Boltzmann equation with three-phonon, four-phonon and isotope scattering, and wave-like tunnelling between branches, on forces from r²SCAN", "program": "The DFT code, phono3py 4.13 and FourPhonon 1.3, with our own scripts for the force constants", "known_error": "In our tests near 300 K, some in PBEsol, crystals that were too anharmonic for this method or had imaginary modes came out at 0.3 to 4 times the measured value."}, "notes": ["The crystal is taken as perfectly ordered, and any mixing of its elements on one kind of site, as in a solid solution, would usually lower the conductivity, and greatly if their masses differ widely.", "An element's sites are numbered in the order in which the structure lists them.", "Wavevectors q are in the reciprocal axes of the conventional cell.", "The remaining notes are on the crystal's structure and ground state.", "The gap in r²SCAN is typically 20 to 30% too narrow, by our tests."], "caution": "Some of these results are doubtful; see the notes after them.", "values": {"conductivity_W_per_m_K": null}, "structure": {"cell": {"a": 7.381, "b": 10.773, "c": 11.957, "beta": 106.26}, "sites": [["Rb", "4g", 0, 0.1924, 0], ["Rb", "4i", 0.2311, 0, 0.4694], ["Rb", "4i", 0.2874, 0, 0.8969], ["Rb", "8j", 0.1526, 0.2598, 0.3017], ["H", "4h", 0, 0.2879, 0.5], ["Si", "4i", 0.3294, 0, 0.1957], ["O", "4h", 0, 0.1985, 0.5], ["O", "4i", 0.1084, 0, 0.2019], ["O", "4i", 0.4783, 0, 0.3276], ["O", "8j", 0.1303, 0.3753, 0.875]], "relaxed_in": "r²SCAN", "starting_structure": "a calculated one from the Materials Project"}, "ground_state": {"method": "r²SCAN", "program": "dft", "energy_above_hull_meV_per_atom": 0, "magnetic_order": "none"}, "notes_on_the_results": {"notes": ["The conductivity isn't settled, since the calculation gives its phonons a mean width of 30.1% of their frequencies, counting none as over 100%, which is too wide for the method, whose limit is 8%. That width may be the method's error, since the crystal has stiff bonds, with phonons up to 3784 cm⁻¹, and where such bonds swing, as in a molecular ion, this method can overstate four-phonon scattering. Without four-phonon scattering, whose calculated rates are unsure once they are so high, the mean width would be 5.3%. The fitted force constants give no imaginary phonon.", "The solution itself came to 0.65 W/(m K), as a mean over directions. That and the figures below may be far off, and count as no values. In our tests, crystals that were too anharmonic mostly came out at 0.4 to 0.9 times their measured conductivities, but CuI at 4 times. The force constants were fitted to the forces in 70 randomly displaced supercells, with Born charges found by perturbation theory with r²SCAN.", "By direction, the solution came to 0.50 W/(m K) along a, 0.96 along b and 0.48 along c, and its principal values are 0.48, 0.51 and 0.96. The lowest lies 21° from c.", "The heat capacity is 1.77 MJ/(m³ K). In displacements as large as classical thermal motion's, the cubic forces are 20% of the harmonic ones. The strongest bonds set that figure, which says little of a loosely held atom. Over all the modes, most of which carry little heat, the phonons' widths are on average 30.1% of their frequencies, and would be 5.3% without four-phonon scattering. Four-phonon collisions make 62% of the scattering of those that carry the heat.", "Half of the heat is carried by phonons below 33 cm⁻¹, and nine tenths below 124, in a spectrum that reaches 3784 and whose widest gap runs from 893 to 3784. Half is carried by free paths of over 2.4 nm, in modes that hold 0.67% of the heat capacity. Half is carried by phonons that are faster than 1.6 km/s, and half by those that live longer than 1.3 ps. These medians follow whichever modes still carry the heat, so more scattering can raise them. Those figures are of the mean over directions. In the worst one, half of the heat is carried by modes that hold 0.67% of the heat capacity, and the carriers' velocities have a median component that way of 0.98 km/s, and their lifetimes a median of 1.0 ps. In the best, those are 0.31%, 1.2 km/s and 1.7 ps.", "By frequency, in steps of 25 cm⁻¹ from zero, the shares of the heat are 31, 36, 10, 9, 6, 1, 1, 2 and 2%, with 4% above 225. By branch, counted from the lowest at each wavevector, the first 6 carry 13, 37, 11, 3, 4 and 2%, and the other 66 together 30%.", "These are the 8 modes with the largest shares of the heat on this mesh of 210 wavevectors, each with its number of equivalent wavevectors, its frequency, speed and lifetime, and their joint share: branch 2 at q = (0, 0, 1/3), ×2, 20 cm⁻¹, 2.0 km/s, 10.0 ps, 6.4%; branch 2 at q = (0, 1/5, 0), ×2, 11 cm⁻¹, 1.9 km/s, 13 ps, 4.2%; branch 2 at q = (0, 1/5, 1/3), ×4, 24 cm⁻¹, 2.0 km/s, 4.5 ps, 4.2%; branch 2 at q = (1/7, 0, 0), ×2, 14 cm⁻¹, 2.0 km/s, 8.9 ps, 3.6%; branch 3 at q = (1/7, 1/5, 0), ×4, 33 cm⁻¹, 3.3 km/s, 1.8 ps, 3.4%; branch 2 at q = (1/7, 1/5, 0), ×4, 19 cm⁻¹, 1.9 km/s, 4.2 ps, 2.9%; branch 1 at q = (1/7, 0, 0), ×2, 13 cm⁻¹, 1.9 km/s, 7.1 ps, 2.5%; branch 3 at q = (1/7, 0, 0), ×2, 27 cm⁻¹, 3.9 km/s, 1.3 ps, 2.0%. The modes nearest Γ also stand for the longer waves that the mesh misses, so their shares, and those of the lowest frequencies, depend on the mesh. The four-phonon rates are sampled at random, so the lifetime and share of a mode that is scattered mostly that way can be far off.", "It would be 66% higher without four-phonon scattering, the same with one isotope of each element, and the same by relaxation times, which treat every collision as resisting the flow. Tunnelling between modes gives 80% of it, or 0.52 W/(m K), which is left out of the shares of the heat above. Our own correction for the longest sound waves, which phono3py's mesh samples poorly, gives 3% of the conductivity. In grains of 100 nm, whose walls scatter every phonon, it is 0.64 W/(m K), or 98% as much. That includes 0.52 W/(m K) of tunnelling, which was calculated again with the walls' scattering added to the modes' widths. Of the heat in those grains, tunnelling aside, half is carried below 35 cm⁻¹ and nine tenths below 137, and the lowest three branches carry 58%. With tunnelling, the conductivity within such a grain is 0.49 W/(m K) along a, 0.95 along b and 0.47 along c. Tunnelling isn't calculated again for the mean values without four-phonon scattering and with one isotope of each element, but is held at 0.52 W/(m K).", "By the fitted force constants, the lowest optical mode at Γ is 39 cm⁻¹, with 81% of its kinetic energy on Rb (52% on Rb4 and 16% on Rb1) and 13% on O; and the lowest mode of the waves that double the cell, at q = (0, 0, 1/2), is 20 cm⁻¹, moving the atoms mostly along b, with 75% of its kinetic energy on Rb (27% on Rb4 and 25% on Rb1) and 17% on O. Under 40 cm⁻¹ the fit can be off by tens of cm⁻¹, and can hide a weak instability. A mode can be low because its atoms are heavy, so these shares needn't show which atom is held most loosely.", "At 300 K its phonons are strongly damped. Heat then also shifts their frequencies, which is left out, and can change the value by a third or more. The widths and the four-phonon share may be too high, and the conductivity too low, since the crystal has stiff bonds, with phonons up to 3784 cm⁻¹, and where such bonds swing, as in a molecular ion, this method can overstate four-phonon scattering. Hydrogen's zero-point motion is large, and its effect on the force constants is left out. In our test, r²SCAN gave LiH 1.5 times its measured conductivity, and NaH 3 times a pressed pellet's.", "A separate calculation of its harmonic spectrum, by frozen waves, found no imaginary mode at its own wavevectors."]}, "run_times": {"this_property": ["Drawing of randomly displaced supercells: 2 s on 4 vCPUs (AMD EPYC).", "r²SCAN single point, 60 runs: from 7 s (120 atoms, 1 k-point) to 35 s (120 atoms, 6 k-points) on 16 vCPUs (AMD EPYC), summing to 13 min.", "r²SCAN single point, 14 runs (72 atoms, 2 k-points): 16 to 23 s each on 4 vCPUs (AMD EPYC), summing to 4.5 min.", "r²SCAN DFPT permittivity and Born charges with their ground state (24 atoms, 24 k-points, further k-points of its own for the field's response): 26 s on 16 vCPUs (AMD EPYC).", "phono3py and FourPhonon, phonon Boltzmann transport with three-phonon scattering and randomly sampled four-phonon processes, after a fit of force constants to given forces (24 atoms, 210 three-phonon q-points): 6.9 min on 16 vCPUs (Intel Xeon).", "Together these used 5.7 vCPU-hours."]}}